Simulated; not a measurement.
{"formula": "La4CuIn12", "space_group": "Im-3m", "property": "relaxed structure and formation energy", "method": {"name": "r²SCAN", "program": "dft", "known_error": "On alloys and other crystals with few anions or none in our tests, it missed measured formation enthalpies by 0.05 eV per atom and volumes by 1.5% on average. Its competing phases and elements may have used any of our builds. Put on one zero, their energies agreed within 0.13 meV per atom in nine of ten, but about one magnetic run in fifty ended in another state."}, "notes": ["A learned potential took the relaxation's first steps, and DFT finished it. No distortion of lower symmetry was looked for, except any that an order of spins or orbitals brings, so the crystal may be unstable against one.", "The hull is built from a list of measured and predicted phases of these elements, in the same method. Most of those were relaxed by a learned potential and then loosely by DFT, which in a few left the potential's cell as it was.", "In our tests the cohesive energies of 22 transition metals missed by 0.4 eV per atom on average, and a compound carries its elements' errors in proportion.", "The states at the Fermi level are averaged over about 0.1 eV.", "A label such as In1 counts that element's sites, in the structure's order.", "The formation energy is relative to double hcp La, fcc Cu and tetragonal In.", "Our list of phases has no other structure of this formula, so none was compared."], "values": {"formation_energy_eV_per_atom": -0.544, "energy_above_hull_meV_per_atom": 22, "cohesive_energy_eV_per_atom": 3.39, "band_gap_eV": 0.0, "states_at_fermi_level_per_eV_per_atom": 0.42, "unenhanced_sommerfeld_coefficient_mJ_per_K2_per_mol_of_atoms": 1.0, "density_g_per_cm3": 7.51, "volume_Å3_per_atom": 25.98, "magnetic_order": "none", "dimensions_of_bonding": 3, "is_polar": false, "nearest_neighbours_Å": {"Cu–In": 2.72, "In–In": 3.18, "La–In": 3.39}, "neighbours": {"La": "12 In (6 at 3.39 and 6 at 3.41 Å) [cuboctahedron]", "Cu": "6 In at 2.72 Å [octahedron]", "In1": "8 In (4 at 3.18 and 4 at 3.39 Å) and 4 La at 3.39 Å [cuboctahedron]", "In2": "1 Cu at 2.72 Å, 4 In at 3.18 Å and 4 La at 3.41 Å"}, "lowest_mixture_of_other_formulas": [{"formula": "LaIn3", "space_group": "P6_3/mmc", "share_of_atoms": 0.706, "formation_energy_eV_per_atom": -0.598, "structure_is_by_analogy": true}, {"formula": "LaCuIn3", "space_group": "I4mm", "share_of_atoms": 0.294, "formation_energy_eV_per_atom": -0.489, "structure_is_by_analogy": true}], "energy_above_that_mixture_meV_per_atom": 22}, "structure": {"cell": {"a": 9.595}, "sites": [["La", "8c", 0.25, 0.25, 0.25], ["Cu", "2a", 0, 0, 0], ["In", "12d", 0.25, 0, 0.5], ["In", "12e", 0.283, 0, 0]], "relaxed_in": "r²SCAN", "before_relaxation": {"source": "a calculated one from the Alexandria database", "space_group": "Im-3m", "cell": {"a": 9.656}, "sites": [["La", "8c", 0.25, 0.25, 0.25], ["Cu", "2a", 0, 0, 0], ["In", "12d", 0.25, 0, 0.5], ["In", "12e", 0.2816, 0, 0]]}}, "notes_on_the_results": {"notes": ["The relaxed crystal is itself among the listed phases, one from Alexandria.", "No lower state came from starting with parallel or opposed spins."]}, "run_times": {"relaxation_and_ground_state": ["The learned potential PET-MAD, first guess at the structure, which DFT may not use (17 atoms): 8 s on 4 vCPUs (AMD EPYC).", "r²SCAN single point, 6 runs (17 atoms): from 12 s (5×5×5 k-mesh, light settings) to 24 s (5×5×5 k-mesh, spin-polarised, light settings) on 4 vCPUs (AMD EPYC), summing to 1.9 min.", "r²SCAN single point, 3 runs (spin-polarised, light settings): from 15 s (17 atoms, 5×5×5 k-mesh) to 28 s (34 atoms, 54 k-points) on 16 vCPUs (AMD EPYC), summing to 67 s.", "r²SCAN relaxation (17 atoms, 5×5×5 k-mesh, 4 steps): 9 s on 16 vCPUs (AMD EPYC).", "r²SCAN single point with band energies (17 atoms, 5×5×5 k-mesh, bands at 29 k-points): 11 s on 16 vCPUs (AMD EPYC).", "Together these used 31 vCPU-minutes."]}}